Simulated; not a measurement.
{"formula": "HoIrGe2", "space_group": "Immm", "property": "electric field gradients and quadrupole couplings", "method": {"name": "r²SCAN", "program": "our DFT code", "known_error": "These runs use's own PAW data, which differ from the ground state's."}, "notes": ["The gradients are for atoms at rest. Vzz is the tensor's principal value of largest size. A coupling is the size of eQVzz/h, for the isotope's tabulated quadrupole moment Q (Stone, IAEA, INDC(NDS)-0833, 2021). A site's number counts its element's sites in the structure's order.", "Spin–orbit coupling is left out, which can move the gradients at and beside Ir. In our tests it moved some heavy elements' by next to nothing, and Bi's in Bi₂Se₃ by over half.", "In our tests on five metals of lanthanides with 4f in the core, each relaxed in both codes, our DFT code's and VASP's gradients at atoms other than the lanthanide and Pt differed by up to a quarter, and small ones and their asymmetries by more.", "Any hyperfine field from the 4f moments of Ho is left out.", "The remaining notes are on the crystal's structure and ground state.", "Ho is calculated as trivalent, with its 4f electrons held in the core, so their moment and levels are left out. Its PAW file is pslibrary's, regenerated with an added f projector that was set by agreement with VASP.", "The ground state's values with spin–orbit coupling are our DFT code's without it, plus the changes that VASP finds in r²SCAN, since our DFT code can't add it with our PAW files that hold 4f electrons in the core."], "caution": "Some of these results are doubtful; see the notes after them.", "values": {"sites": {"Ho1": {"Vzz_1e21_V_per_m2": null}, "Ho2": {"Vzz_1e21_V_per_m2": null}, "Ir": {"Vzz_1e21_V_per_m2": -15.1, "asymmetry": 0.72, "Vzz_axis": "towards a neighbouring Ge", "isotope": "191Ir", "quadrupole_coupling_size_MHz": 298, "highest_NQR_line_MHz": 162}, "Ge1": {"Vzz_1e21_V_per_m2": -15.4, "asymmetry": 0.35, "isotope": "73Ge", "quadrupole_coupling_size_MHz": 73.0, "highest_NQR_line_MHz": 12.0}, "Ge2": {"Vzz_1e21_V_per_m2": -6.82, "asymmetry": 0.12, "isotope": "73Ge", "quadrupole_coupling_size_MHz": 32.3, "highest_NQR_line_MHz": 5.38}, "Ge3": {"Vzz_1e21_V_per_m2": 11.6, "asymmetry": 0.34, "isotope": "73Ge", "quadrupole_coupling_size_MHz": 54.8, "highest_NQR_line_MHz": 9.05}}}, "structure": {"cell": {"a": 4.236, "b": 8.814, "c": 16.04}, "sites": [["Ho", "4g", 0, 0.2394, 0], ["Ho", "4i", 0, 0, 0.2055], ["Ir", "8l", 0, 0.2488, 0.3551], ["Ge", "4i", 0, 0, 0.4228], ["Ge", "4j", 0.5, 0, 0.0765], ["Ge", "8l", 0, 0.3464, 0.2016]], "relaxed_in": "r²SCAN", "starting_structure": "a measured one from the Crystallography Open Database"}, "ground_state": {"method": "r²SCAN", "program": "our DFT code", "energy_above_hull_meV_per_atom": 0, "magnetic_order_without_4f_moments": "none"}, "notes_on_the_results": {"notes": ["In 10²¹ V/m², Vzz comes out as +15.3 (asymmetry 0.57) at Ho1 and −6.36 (asymmetry 0.75) at Ho2. That isn't given as a value, since the 4f electrons are frozen as a round shell, which leaves out their own gradient.", "By Löwdin's projections in our DFT code, Ir's d orbitals hold 8.09 electrons, and dxy + dx²−y² − (dxz + dyz)/2 − dz² is −0.01, with z along the axis of Vzz. These counts move charge from anions to cations, so they compare only between sites with like neighbours, and to about 0.03 electron. A positive imbalance makes Vzz more positive, but uneven p orbitals, which aren't counted, often outweigh it.", "The gradient at Ir is less sure than the known error says.", "At Ge1, Ge2 and Ge3, a coarser mesh of k-points may change the gradient by up to a quarter, or by 0.04 × 10²¹ V/m² where it is small."]}, "run_times": {"this_property": ["Our DFT code, r²SCAN single point with electric field gradients (16 atoms, 640 k-points): 4.0 min on 4 vCPUs (Intel Xeon).", "Our DFT code, r²SCAN single point with electric field gradients on a coarser k-mesh as a check (16 atoms, 288 k-points): 79 s on 4 vCPUs (Intel Xeon).", "Our DFT code, r²SCAN single point (16 atoms, 288 k-points): 23 s on 16 vCPUs (AMD EPYC).", "Together these used 27 vCPU-minutes."]}}